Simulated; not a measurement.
{"formula": "CoIrCuSi", "space_group": "F-43m", "property": "magnetic moments under pressure", "method": {"name": "r²SCAN, from cells of slightly less and more volume with the shape and atoms relaxed, at 0 K", "program": "dft", "known_error": "In our tests of r²SCAN on three strongly magnetic metals, the net moment's fall with pressure was within 12% of the measured one in two of them, but three times too small in YFe₂, and in 29 crystals whose d ln m/d ln V was 1 or more, another meta-GGA found no magnetic order in half, and typically differed by a factor of two in the rest."}, "notes": ["The values leave out spin–orbit coupling.", "The remaining notes are on the crystal's structure and ground state.", "r²SCAN puts the magnetic metals Cr, Fe and Co too low in energy beside many of their compounds, so one that has been made can seem unstable, most of all where that element is among its competing phases.", "r²SCAN can give a metal moments that are too large, or that the real one lacks, and can choose the wrong order."], "structure": {"cell": {"a": 5.76}, "sites": [["Co", "4a", 0, 0, 0], ["Ir", "4b", 0.5, 0.5, 0.5], ["Cu", "4c", 0.25, 0.25, 0.25], ["Si", "4d", 0.75, 0.75, 0.75]], "relaxed_in": "r²SCAN", "starting_structure": "a calculated one from the Open Quantum Materials Database"}, "values": {"log_moment_slope_with_log_volume": 1.99, "hydrostatic_bulk_modulus_GPa": 228}, "ground_state": {"method": "r²SCAN", "program": "dft", "energy_above_hull_meV_per_atom": 89, "magnetic_order": "antiferromagnetic"}, "notes_on_the_results": {"notes": ["With 2% less and more volume (steps of 0.02 in ln V), and the shape and atoms relaxed, in the same magnetic order, the pressure changes by +4.77 and −4.34 GPa, which is a bulk modulus of 228 GPa.", "The integral of the spin density's size, which is 0.41 μB per atom, changes by −4.15% when squeezed and by +3.81% when stretched, so d ln m/d ln V is 1.99."]}, "run_times": {"this_property": ["r²SCAN relaxation in a fixed cell, 5 runs (8 atoms, 864 k-points, spin-polarised): from 15 s (1 step) to 28 s (4 steps) on 16 vCPUs (Intel Xeon), summing to 1.7 min."]}}